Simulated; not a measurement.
{"formula": "LaNi2Al", "space_group": "P6_3/mmc", "property": "plasma frequency and Fermi velocity", "method": {"name": "r²SCAN", "program": "The DFT code and BoltzTraP2 26.3.1", "known_error": "In our tests on 28 metals, its plasma frequencies missed the measured ones by 13% in the median and were mostly too high, most of all in the magnets Fe and FeSn, at 1.7 and 2.6 times the measured."}, "notes": ["BoltzTraP2 interpolated the bands from 1760 irreducible k-points. The sums over the Fermi surface are at 300 K, without spin–orbit coupling. The plasma frequency is Drude's, unscreened. All electrons are taken to have one mean free path λ, which isn't calculated. Correlations that make electrons heavier are left out."], "values": {"plasma_frequency_eV": 4.45, "rms_fermi_velocity_1e5_m_per_s": 4.35, "resistivity_times_mean_free_path_1e-16_ohm_m2": 11.7, "lowest_plasma_frequency_eV": 3.53, "highest_plasma_frequency_eV": 4.84, "resistivity_times_mean_free_path_along_best_axis_1e-16_ohm_m2": 10.3, "resistivity_times_mean_free_path_along_worst_axis_1e-16_ohm_m2": 16.2}, "structure": {"cell": {"a": 4.201, "c": 9.67}, "sites": [["La", "2c", "1/3", "2/3", 0.25], ["Ni", "4f", "1/3", "2/3", 0.5413], ["Al", "2a", 0, 0, 0]], "relaxed_in": "r²SCAN", "starting_structure": "a calculated one from the Open Quantum Materials Database"}, "ground_state": {"method": "r²SCAN", "program": "dft", "energy_above_hull_meV_per_atom": 6, "magnetic_order": "none"}, "notes_on_the_results": {"notes": ["The plasma frequency is 4.84 eV in the ab plane and 3.53 along c, with a root mean square of 4.45. On their own k-mesh, these sums have 0.74 states per eV and atom at the Fermi level.", "The resistivity times λ is 10.3 × 10⁻¹⁶ Ω m² in the ab plane and 16.2 along c, with a harmonic mean of 11.7.", "The remaining notes are on the crystal's structure and ground state.", "The crystal lies 6 meV per atom above another structure of this formula, one from Alexandria in space group R-3m."]}, "run_times": {"this_property": ["r²SCAN single point with band energies, 2 runs (8 atoms, 400 k-points): 13 s (bands at 48 k-points) and 17 s (bands at 120 k-points) on 4 vCPUs (AMD EPYC).", "r²SCAN single point with band energies, 8 runs (8 atoms, 400 k-points): from 7 s (bands at 312 k-points) to 17 s (bands at 768 k-points) on 16 vCPUs (AMD EPYC), summing to 92 s.", "BoltzTraP2, band interpolation and Boltzmann transport, 5 runs (8 atoms, 6 bands): from 4 s (48 irreducible k-points) to 25 s (1,760 irreducible k-points) on 4 vCPUs (AMD EPYC), summing to 46 s.", "Together these used 30 vCPU-minutes."]}}